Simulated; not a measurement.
{"formula": "CaAlSi", "space_group": "P-6m2", "property": "vacancy", "of": {"defect": "Si vacancy", "charge": 0}, "method": {"name": "r²SCAN supercell, relaxed in a fixed cell", "program": "dft", "known_error": "In 25 pure metals the vacancy's energy was 0.3 eV from the measured one on average and up to 1.1 eV off; no alloy or metallic compound was checked, and of magnetic compounds only two oxides, whose O vacancies were 0.3 and 0.9 eV too high."}, "notes": ["It is in a supercell of 48 atoms that repeats every 11.1 Å.", "Its cell was run without spin, so no moment was looked for.", "In the compound the chemical potential of Si is at most its element's, and wherever it is lower, the vacancy costs less by as much."], "caution": "Some of these results are doubtful; see the notes after them.", "structure": {"cell": {"a": 4.193, "c": 4.396}, "sites": [["Ca", "1a", 0, 0, 0], ["Al", "1d", "1/3", "2/3", 0.5], ["Si", "1f", "2/3", "1/3", 0.5]], "relaxed_in": "r²SCAN", "starting_structure": "a calculated one from the Materials Project"}, "values": {"formation_energy_with_its_atom_put_in_its_element_eV": 1.88, "the_same_with_no_atom_moved_eV": 2.17, "element_as": "Si (space group Fd-3m)", "change_of_net_moment_muB": null}, "ground_state": {"method": "r²SCAN", "program": "dft", "energy_above_hull_meV_per_atom": 0, "magnetic_order": "none"}, "notes_on_the_results": {"notes": ["Relaxing moves the nearest atoms: 3 Al by 0.26 Å inwards on average.", "A learned potential (PET-OMat) gave DFT its first guess. It finds the crystal itself ready to distort, which may be its own error, so it didn't look for other minima, and one may be lower."]}, "run_times": {"this_property": ["The learned potential PET-OMat, relaxations of a supercell with a vacancy (47 atoms, 1 defect position): 20 s on 16 vCPUs (AMD EPYC).", "r²SCAN relaxation in a fixed cell, 2 runs (16 k-points): 24 s (47 atoms, 6 steps) and 33 s (48 atoms, 5 steps) on 16 vCPUs (AMD EPYC).", "r²SCAN single point, 2 runs (3 atoms): 6 s (256 k-points) and 15 s (2,048 k-points) on 4 vCPUs (AMD EPYC).", "r²SCAN single point, 2 runs (47 atoms): 14 s (16 k-points) and 61 s (128 k-points) on 16 vCPUs (AMD EPYC).", "Together these used 42 vCPU-minutes.", "Its runs, timed or not, include those on the perfect crystal, but not any shared ones behind its element's energy."]}}